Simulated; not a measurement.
{"formula": "InTaO4", "space_group": "P2/c", "property": "an insulator's quasiparticle gap, as photoemission measures it", "method": {"name": "G₀W₀, starting from the crystal as relaxed in r²SCAN", "program": "dft", "settings": {"start": "r²SCAN"}, "as_run": ["G₀W₀ from r²SCAN, by the DFT code, on the structure that r²SCAN relaxed in the DFT code, with the screening's full dependence on frequency and without spin–orbit coupling or phonons."], "by_quantity": ["band gap, least direct gap: G₀W₀ from r²SCAN"], "in_general": "One step of many-body perturbation theory corrects a starting functional's band edges for screened exchange and correlation. Excitons, phonons and spin–orbit coupling, which usually lower absorption edges, are left out. Started from r²SCAN it averaged 0.1 eV above 24 simple solids' measured gaps, and started from HSE06 0.3, scattering by 0.2. From r²SCAN, shallow filled d levels left gaps too narrow, by 1.4 eV in CuCl and 0.5 in ZnO, probably partly because our basis is incomplete. The DFT code calculates the quasiparticle levels. Our own scripts extrapolate them in plane waves and k-points, interpolate the corrections onto the crystal's denser bands, and for heavy atoms may estimate spin–orbit coupling from its effect in r²SCAN."}, "notes": ["G₀W₀ from r²SCAN, by the DFT code, on the structure that r²SCAN relaxed in the DFT code, with the screening's full dependence on frequency and without spin–orbit coupling or phonons."], "caution": "Some of these results are doubtful; see the notes after them.", "structure": {"cell": {"a": 4.843, "b": 5.799, "c": 5.168, "beta": 91.31}, "sites": [["In", "2e", 0, 0.1772, 0.25], ["Ta", "2f", 0.5, 0.6733, 0.25], ["O", "4g", 0.2404, 0.1202, 0.5994], ["O", "4g", 0.2856, 0.3969, 0.0633]], "relaxed_in": "r²SCAN", "starting_structure": "a measured one from the Crystallography Open Database"}, "values": {"band_gap_by_G₀W₀_from_r²SCAN_in_eV": 5.71, "least_direct_gap_by_G₀W₀_from_r²SCAN_in_eV": 5.91, "excess_of_the_least_direct_gap_over_the_band_gap_by_G₀W₀_from_r²SCAN_in_eV": 0.21}, "notes_on_the_results": {"notes": ["Band gap by G₀W₀: 5.71 eV, indirect, from a point near k = (0.33, 0, −0.26) to a point near k = (0.13, 0, 0.45). The least direct gap is 5.91 eV, at a point near k = (0.09, 0, 0.4). Here k is in the reciprocal axes of the conventional cell.", "In r²SCAN, G₀W₀'s two edge states lie 4.26 eV apart. With bare exact exchange in place of r²SCAN's exchange and correlation they would lie 14.3 eV apart, so screening takes back 8.6 eV. The quasiparticles' weights Z are 0.77 at the top and 0.82 at the bottom.", "Convergence: 32 k-points, with the screening and the empty bands cut off at 100 eV, give an unconverged 5.42 eV. Extrapolating the mesh, from 16 and 32 points, changes that by 0.00 eV. Extrapolating the basis, by runs with harder PAW files and cutoffs of up to 260 eV on a coarser mesh, and by a remainder that is fitted to higher cutoffs in small cells, changes it by +0.29 eV. An edge lies between the mesh's points, where the correction is interpolated. The numerical error is about ±0.08 eV, mostly from the basis.", "Spin–orbit coupling changes r²SCAN's gap by under 0.02 eV."], "on_the_method": {"caveats": ["An edge lies between the mesh's points, where the correction is interpolated. The numerical error is about ±0.08 eV, mostly from the basis."], "uncertainty_of_the_calculation": {"band gap": "0.08 eV"}}}, "run_times": {"this_calculation": ["G₀W₀@r²SCAN quasiparticle energies with their ground state, 5 runs (12 atoms): from 18 s (4 k-points, 379 bands, 100 eV screening cutoff) to 5.7 min (4 k-points, 770 bands, 165 eV screening cutoff) on 4 vCPUs, summing to 19 min.", "G₀W₀@r²SCAN quasiparticle energies with their ground state (12 atoms, 4 k-points, 1,453 bands, 260 eV screening cutoff): 3.6 min on 16 vCPUs (AMD EPYC).", "r²SCAN single point with band energies, 2 runs (12 atoms, 72 k-points): 5 s (bands at 9 k-points) and 11 s (bands at 5 k-points) on 4 vCPUs (Intel Xeon).", "r²SCAN+SOC single point with band energies (12 atoms, 72 k-points, with a search for the band edges over many further k-points): 1.9 min on 16 vCPUs (AMD EPYC).", "Together these used 2.8 vCPU-hours."]}}